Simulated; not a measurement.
{"formula": "Fe2InSnO6", "space_group": "P1", "property": "Bader charges", "method": {"name": "r²SCAN+U (U = 2.5 eV on Fe), with Bader's analysis of the density", "program": "our DFT code", "known_error": "In our tests on over 100 crystals, our DFT code's and VASP's mean charges of an element differed by 0.01 e in the median, and by about 0.3 e at most, in perchlorates, where our DFT code's match a calculation with all the electrons."}, "notes": ["Sites are numbered by element in the order of the structure's list, and are given only where an element's atoms differ by 0.05 e or more.", "A Bader charge is not an oxidation state: in a salt it's usually smaller, and in an alloy it also counts how the atoms share the space.", "Our own script averages the atoms' charges, and gives any maximum of the density on a bond between two like atoms of a non-metal or metalloid to those atoms.", "The values leave out spin–orbit coupling.", "The remaining notes are on the crystal's structure and ground state.", "In our tests on oxides, the gap in r²SCAN with a U missed measured ones by 0.5 eV on average, and was about as often too wide as too narrow.", "r²SCAN+U can choose the wrong magnetic order, or give one to a crystal that really has none.", "With a U, an order of the d orbitals can distort a crystal far more than it really does."], "caution": "The crystal's structure or ground state is in some doubt; see the notes after the results.", "values": {"mean_charges_e": {"Fe": 1.69, "In": 1.98, "Sn": 2.54, "O": -1.31}, "charges_of_unlike_sites_e": {"Fe1": 1.9, "Fe2": 1.47}, "mean_basin_volumes_Å3": {"Fe": 8.8, "In": 11.8, "Sn": 10.3, "O": 12.6}}, "structure": {"cell": {"a": 5.291, "b": 5.331, "c": 5.586, "alpha": 90.84, "beta": 117.63, "gamma": 119.67}, "sites": [["Fe", "1a", 0, 0, 0], ["Fe", "1a", 0.0014, 0.5036, 0.4954], ["In", "1a", 0.4243, 0.712, 0.1377], ["Sn", "1a", 0.4175, 0.2081, 0.626], ["O", "1a", 0.202, 0.3926, 0.3199], ["O", "1a", 0.205, 0.2849, 0.8199], ["O", "1a", 0.4964, 0.1129, 0.3108], ["O", "1a", 0.5332, 0.9223, 0.8168], ["O", "1a", 0.8987, 0.6107, 0.8103], ["O", "1a", 0.9258, 0.8167, 0.3143]], "relaxed_in": "r²SCAN+U (U = 2.5 eV on Fe)", "starting_structure": "a calculated one from the Alexandria database"}, "ground_state": {"method": "r²SCAN+U", "program": "our DFT code", "energy_above_hull_meV_per_atom": 39, "magnetic_order": "ferrimagnetic"}, "notes_on_the_results": {"notes": ["The remaining notes are on the crystal's structure and ground state.", "The crystal's relaxation began in space group R3 with 10 atoms in the primitive cell, and didn't keep that symmetry.", "The lowest calculated mixture of competing phases rests on the fitted energy of Fe, with which that metal's compounds are usually off by 0.1 eV for each of its atoms, and seldom by over 0.3. Alloys and other metal-rich compounds of Fe are left out in r²SCAN+U, and one of them might lower the mixture."]}, "run_times": {"this_property": ["Our DFT code, r²SCAN+U single point with Bader charges (10 atoms, 7×7×7 k-mesh, spin-polarised): 54 s on 16 vCPUs (AMD EPYC)."]}}